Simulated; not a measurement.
{"formula": "Rb2NaCo(CN)6", "space_group": "P2_1/c", "property": "refractive index and optical absorption", "method": {"name": "r²SCAN by independent particles, moved to HSE06's gap, without excitons, local fields, phonons or spin–orbit coupling", "program": "dft"}, "notes": ["The onsets share the error of HSE06's gap. In our tests on eight compounds of Cr, Fe, Co or Ni without moments, HSE06's gap was always wider than the measured one, by 0.5 to 2.3 eV, about as much as it lay above plain r²SCAN's.", "Coordinates of k are in the reciprocal axes of the conventional cell.", "The remaining notes are on the crystal's structure and ground state.", "The gap in r²SCAN is typically 20 to 30% too narrow, by our tests.", "r²SCAN puts the magnetic metals Cr, Fe and Co too low in energy beside many of their compounds, so this crystal's energy above the hull may be too high."], "caution": "Some of these results are doubtful; see the notes after them.", "structure": {"cell": {"a": 7.199, "b": 7.654, "c": 12.594, "beta": 124.1}, "sites": [["Rb", "4e", 0.2237, 0.0731, 0.7484], ["Na", "2a", 0, 0, 0], ["Co", "2d", 0.5, 0, 0.5], ["C", "4e", 0.2563, 0.1349, 0.4676], ["C", "4e", 0.3279, 0.7033, 0.9608], ["C", "4e", 0.4, 0.0192, 0.3277], ["N", "4e", 0.1035, 0.2186, 0.4454], ["N", "4e", 0.2181, 0.6721, 0.4353], ["N", "4e", 0.3366, 0.0343, 0.2205]], "relaxed_in": "r²SCAN", "starting_structure": "a calculated one from the Materials Project"}, "values": {"refractive_index_at_long_wavelengths": 1.6, "electronic_permittivity": 2.56, "refractive_index_at_589_nm": 1.62, "birefringence_at_long_wavelengths": 0.008, "birefringence_at_589_nm": 0.009, "abbe_number": 52, "onset_of_direct_absorption_at_1_per_μm_eV": 6.94, "onset_above_band_gap_eV": 0.07, "onset_of_direct_absorption_at_10_per_μm_eV": 7.72, "direct_absorption_at_589_nm_per_μm": 0, "efficiency_of_an_ideal_solar_cell_0.5_μm_thick_by_direct_absorption_percent": 0.0}, "ground_state": {"method": "r²SCAN", "program": "dft", "energy_above_hull_meV_per_atom": 46, "magnetic_order": "none"}, "notes_on_the_results": {"notes": ["The shift to HSE06's gap, of 2.03 eV, is probably set by d or f levels. It would then be false for the other transitions, and this spectrum far from the real one.", "Every transition is moved up by 2.03 eV, which makes the least direct gap 6.87 eV, as in HSE06. That is also its band gap.", "The transition across r²SCAN's least direct gap, at the zone-boundary point k = (0.5, 0.5, −0.5), is forbidden or nearly so: its Kane energy 2|p|²/m is under 0.01 eV. The first transition at that point whose mean Kane energy is 1 eV or more lies 0.85 eV higher.", "The polarisations' onsets lie close together: their spread, from where one reaches 1 per μm to where all do, is 0.03 eV.", "Up to 14 eV, the mean ε₂, smoothed, has 5 peaks, of which the lowest in energy and the most prominent are 4.7 at 7.9 eV, 6.9 at 9.2 eV, 4.2 at 10.1 eV and 3.2 at 13.3 eV.", "If this gap lies between the filled and the empty d levels of Co, HSE06 may overstate it, since in pyrite it sets such levels over 1 eV farther apart than GW does (Zhang and Jiang, 2021, Front. Chem. 9, 747972). The onsets would then be too high, and the index too low."], "on_the_method": {"known_error": "In our test on pyrite, in which so large a shift was set by d levels, this method put the edge of absorption over 1 eV too high."}}, "run_times": {"this_property": ["HSE06 single point with band energies (32 atoms, 12 k-points, bands at 6 k-points): 45 s on 16 vCPUs (AMD EPYC).", "r²SCAN single point with independent-particle optics, 2 runs (32 atoms, 36 k-points): 19 s (1 k-point for the optics, 78 empty bands) and 3.6 min (124 empty bands) on 16 vCPUs (AMD EPYC).", "Together these used 75 vCPU-minutes."]}}